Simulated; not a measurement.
{"material": "amorphous Si₀.₉Be₀.₁O₁.₉ on GaN", "family": "amorphous insulators on GaN and silicon carbide", "design": {"channel": "GaN", "host": "Si", "guest": "Be", "share": 0.1, "nitrogen": 0}, "what": "one periodic stack of amorphous Si₀.₉Be₀.₁O₁.₉ and GaN(0001), with two interfaces", "formula": "Be4Ga120H18N120O89Si38", "method": "Quenched from the melt with the learned potential PET-MAD, and partly relaxed in r²SCAN with the channel's inner planes held. The barriers use this stack's line-up, HSE06 edges for the channel, and dielectric-dependent PBE0 edges for the vibrating glass. The channel is two mirrored halves, whose backs are capped with hydrogen and face each other across a gap.", "check_against_measurements": {"summary": "Barriers for holes were compared with 18 photoemission values from three groups, mostly of simple oxides on GaN. A change of insulator within one group's values was 0.63 eV off, against 1.03 eV for predicting no change, but among the metal oxides alone it was hardly better than predicting no change. Barriers for electrons failed the same check (1.6 eV off, no better than no change), and oxynitrides, the interface's own dipole and the other properties are unchecked.", "properties": {"barrier for holes": {"bar": "missed, with an error in a change of 0.63 eV, where 0.5 was allowed and predicting no change gives 1.03", "least_change_taken_as_resolved": "0.65 eV"}}, "failed": {"barrier for electrons": "an error in a change of 1.63 eV, against a bar of 0.50 and 1.60 for predicting no change"}}, "caveats": ["The hybrid's gaps of these glasses can miss those of real films by about 2 eV either way. Silica's is 9.9 eV against a measured 8.9 (Afanas'ev and Stesmans, 2000), and MgO's barriers on GaN are 2.3 eV for holes and 0.1 for electrons, against a measured 1.2 and 2.8 (Supardan and colleagues, 2019)."], "caution": "Some of these results are doubtful; see the notes after them.", "against_photoemission": "This very pair wasn't compared. In the check's SiO₂ on GaN, the barrier for holes is within 0.1 eV of the median of 2 series of measurements (whose values span 1.2 eV). This design may miss by another amount.", "quench_ps": 13.8, "barriers_ev": {"electrons": 3.53, "holes": 2.83}, "r2scan_gap_at_one_k_point_ev": 2.257, "largest_force_left_ev_angstrom": 0.093, "structure_from_learned_potential": {"lattice_angstrom": [[9.567, 5.524, 0.0], [-9.567, 5.524, 0.0], [0.0, 0.0, 47.534]], "sites_fractional": [["Ga", 0.0018, 0.4947, 0.5913], ["Ga", 0.1676, 0.8294, 0.5897], ["Ga", 0.0024, 0.9999, 0.5879], ["Ga", 0.1702, 0.3368, 0.5876], ["Ga", 0.3401, 0.6679, 0.5902], ["Ga", 0.3365, 0.1642, 0.5869], ["Ga", 0.5043, 0.5042, 0.5909], ["Ga", 0.6699, 0.8345, 0.5862], ["Ga", 0.5036, 0.9985, 0.5901], ["Ga", 0.6754, 0.3356, 0.5948], ["Ga", 0.8365, 0.6721, 0.5901], ["Ga", 0.836, 0.1641, 0.5904], ["N", 0.1676, 0.6595, 0.5776], ["N", 0.3356, 0.9994, 0.5762], ["N", 0.172, 0.1678, 0.5767], ["N", 0.3384, 0.5008, 0.5758], ["N", 0.5033, 0.8353, 0.575], ["N", 0.5058, 0.3337, 0.5798], ["N", 0.6692, 0.666, 0.5749], ["N", 0.8354, 0.0014, 0.5749], ["N", 0.6697, 0.1692, 0.5782], ["N", 0.8381, 0.5026, 0.5788], ["N", 0.0061, 0.834, 0.5755], ["N", 0.9989, 0.3325, 0.5755], ["Ga", 0.1665, 0.6647, 0.5361], ["Ga", 0.3335, 0.9991, 0.5352], ["Ga", 0.1669, 0.1667, 0.535], ["Ga", 0.3347, 0.501, 0.5354], ["Ga", 0.5, 0.8336, 0.5349], ["Ga", 0.5024, 0.3347, 0.5365], ["Ga", 0.6671, 0.6663, 0.5349], ["Ga", 0.8332, 0.0008, 0.5347], ["Ga", 0.6673, 0.1674, 0.5367], ["Ga", 0.8341, 0.5003, 0.5368], ["Ga", 0.0006, 0.8328, 0.5352], ["Ga", 0.9991, 0.3335, 0.5352], ["N", 0.0, 0.5, 0.5222], ["N", 0.1667, 0.8333, 0.5222], ["N", 0.0, 0.0, 0.5222], ["N", 0.1667, 0.3333, 0.5222], ["N", 0.3333, 0.6667, 0.5222], ["N", 0.3333, 0.1667, 0.5222], ["N", 0.5, 0.5, 0.5222], ["N", 0.6667, 0.8333, 0.5222], ["N", 0.5, 0.0, 0.5222], ["N", 0.6667, 0.3333, 0.5222], ["N", 0.8333, 0.6667, 0.5222], ["N", 0.8333, 0.1667, 0.5222], ["Ga", 0.0, 0.5, 0.481], ["Ga", 0.1667, 0.8333, 0.481], ["Ga", 0.0, 0.0, 0.481], ["Ga", 0.1667, 0.3333, 0.481], ["Ga", 0.3333, 0.6667, 0.481], ["Ga", 0.3333, 0.1667, 0.481], ["Ga", 0.5, 0.5, 0.481], ["Ga", 0.6667, 0.8333, 0.481], ["Ga", 0.5, 0.0, 0.481], ["Ga", 0.6667, 0.3333, 0.481], ["Ga", 0.8333, 0.6667, 0.481], ["Ga", 0.8333, 0.1667, 0.481], ["N", 0.1667, 0.6667, 0.4675], ["N", 0.3333, 1.0, 0.4675], ["N", 0.1667, 0.1667, 0.4675], ["N", 0.3333, 0.5, 0.4675], ["N", 0.5, 0.8333, 0.4675], ["N", 0.5, 0.3333, 0.4675], ["N", 0.6667, 0.6667, 0.4675], ["N", 0.8333, 1.0, 0.4675], ["N", 0.6667, 0.1667, 0.4675], ["N", 0.8333, 0.5, 0.4675], ["N", 0.0, 0.8333, 0.4675], ["N", 1.0, 0.3333, 0.4675], ["Ga", 0.1667, 0.6667, 0.4263], ["Ga", 0.3333, 1.0, 0.4263], ["Ga", 0.1667, 0.1667, 0.4263], ["Ga", 0.3333, 0.5, 0.4263], ["Ga", 0.5, 0.8333, 0.4263], ["Ga", 0.5, 0.3333, 0.4263], ["Ga", 0.6667, 0.6667, 0.4263], ["Ga", 0.8333, 1.0, 0.4263], ["Ga", 0.6667, 0.1667, 0.4263], ["Ga", 0.8333, 0.5, 0.4263], ["Ga", 0.0, 0.8333, 0.4263], ["Ga", 1.0, 0.3333, 0.4263], ["N", 0.0, 0.5, 0.4129], ["N", 0.1667, 0.8333, 0.4129], ["N", 0.0, 0.0, 0.4129], ["N", 0.1667, 0.3333, 0.4129], ["N", 0.3333, 0.6667, 0.4129], ["N", 0.3333, 0.1667, 0.4129], ["N", 0.5, 0.5, 0.4129], ["N", 0.6667, 0.8333, 0.4129], ["N", 0.5, 0.0, 0.4129], ["N", 0.6667, 0.3333, 0.4129], ["N", 0.8333, 0.6667, 0.4129], ["N", 0.8333, 0.1667, 0.4129], ["Ga", 0.0, 0.5, 0.3717], ["Ga", 0.1667, 0.8333, 0.3717], ["Ga", 0.0, 0.0, 0.3717], ["Ga", 0.1667, 0.3333, 0.3717], ["Ga", 0.3333, 0.6667, 0.3717], ["Ga", 0.3333, 0.1667, 0.3717], ["Ga", 0.5, 0.5, 0.3717], ["Ga", 0.6667, 0.8333, 0.3717], ["Ga", 0.5, 0.0, 0.3717], ["Ga", 0.6667, 0.3333, 0.3717], ["Ga", 0.8333, 0.6667, 0.3717], ["Ga", 0.8333, 0.1667, 0.3717], ["N", 0.1667, 0.6667, 0.3582], ["N", 0.3333, 1.0, 0.3582], ["N", 0.1667, 0.1667, 0.3582], ["N", 0.3333, 0.5, 0.3582], ["N", 0.5, 0.8333, 0.3582], ["N", 0.5, 0.3333, 0.3582], ["N", 0.6667, 0.6667, 0.3582], ["N", 0.8333, 1.0, 0.3582], ["N", 0.6667, 0.1667, 0.3582], ["N", 0.8333, 0.5, 0.3582], ["N", 0.0, 0.8333, 0.3582], ["N", 1.0, 0.3333, 0.3582], ["H", 0.3333, 1.0, 0.3368], ["H", 0.1667, 0.1667, 0.3368], ["H", 0.3333, 0.5, 0.3368], ["H", 0.5, 0.8333, 0.3368], ["H", 0.6667, 0.6667, 0.3368], ["H", 0.6667, 0.1667, 0.3368], ["H", 0.8333, 0.5, 0.3368], ["H", 0.0, 0.8333, 0.3368], ["H", 1.0, 0.3333, 0.3368], ["Ga", 0.9938, 0.4967, 0.999], ["Ga", 0.1621, 0.8257, 0.0001], ["Ga", 0.9858, 0.9891, 0.9974], ["Ga", 0.1542, 0.3286, 0.9955], ["Ga", 0.325, 0.6642, 0.0025], ["Ga", 0.3243, 0.1581, 0.9979], ["Ga", 0.4876, 0.4942, 0.0006], ["Ga", 0.6577, 0.8314, 0.9983], ["Ga", 0.5063, 0.9982, 0.0022], ["Ga", 0.6651, 0.3324, 0.9994], ["Ga", 0.8319, 0.669, 0.0064], ["Ga", 0.8042, 0.1513, 0.9997], ["N", 0.1572, 0.6601, 0.0152], ["N", 0.3322, 0.9946, 0.0121], ["N", 0.1559, 0.1607, 0.0105], ["N", 0.3189, 0.4921, 0.0134], ["N", 0.4957, 0.8271, 0.0155], ["N", 0.4936, 0.3285, 0.0115], ["N", 0.6607, 0.6647, 0.0125], ["N", 0.8246, 0.9955, 0.0127], ["N", 0.6583, 0.1715, 0.0166], ["N", 0.8286, 0.5004, 0.0137], ["N", 0.9978, 0.8349, 0.0147], ["N", 0.9836, 0.3221, 0.0107], ["Ga", 0.1654, 0.666, 0.0551], ["Ga", 0.3336, 0.9995, 0.0539], ["Ga", 0.1648, 0.1664, 0.0529], ["Ga", 0.3301, 0.4984, 0.0543], ["Ga", 0.5, 0.8327, 0.0554], ["Ga", 0.4995, 0.3318, 0.0536], ["Ga", 0.6646, 0.6671, 0.0548], ["Ga", 0.8325, 0.9996, 0.0539], ["Ga", 0.6666, 0.1676, 0.056], ["Ga", 0.8333, 0.4986, 0.0551], ["Ga", 0.0015, 0.8354, 0.0554], ["Ga", 0.9982, 0.3316, 0.053], ["N", 0.0, 0.5, 0.0681], ["N", 0.1667, 0.8333, 0.0681], ["N", 0.0, 0.0, 0.0681], ["N", 0.1667, 0.3333, 0.0681], ["N", 0.3333, 0.6667, 0.0681], ["N", 0.3333, 0.1667, 0.0681], ["N", 0.5, 0.5, 0.0681], ["N", 0.6667, 0.8333, 0.0681], ["N", 0.5, 0.0, 0.0681], ["N", 0.6667, 0.3333, 0.0681], ["N", 0.8333, 0.6667, 0.0681], ["N", 0.8333, 0.1667, 0.0681], ["Ga", 0.0, 0.5, 0.1093], ["Ga", 0.1667, 0.8333, 0.1093], ["Ga", 0.0, 0.0, 0.1093], ["Ga", 0.1667, 0.3333, 0.1093], ["Ga", 0.3333, 0.6667, 0.1093], ["Ga", 0.3333, 0.1667, 0.1093], ["Ga", 0.5, 0.5, 0.1093], ["Ga", 0.6667, 0.8333, 0.1093], ["Ga", 0.5, 0.0, 0.1093], ["Ga", 0.6667, 0.3333, 0.1093], ["Ga", 0.8333, 0.6667, 0.1093], ["Ga", 0.8333, 0.1667, 0.1093], ["N", 0.1667, 0.6667, 0.1227], ["N", 0.3333, 1.0, 0.1227], ["N", 0.1667, 0.1667, 0.1227], ["N", 0.3333, 0.5, 0.1227], ["N", 0.5, 0.8333, 0.1227], ["N", 0.5, 0.3333, 0.1227], ["N", 0.6667, 0.6667, 0.1227], ["N", 0.8333, 1.0, 0.1227], ["N", 0.6667, 0.1667, 0.1227], ["N", 0.8333, 0.5, 0.1227], ["N", 0.0, 0.8333, 0.1227], ["N", 1.0, 0.3333, 0.1227], ["Ga", 0.1667, 0.6667, 0.1639], ["Ga", 0.3333, 1.0, 0.1639], ["Ga", 0.1667, 0.1667, 0.1639], ["Ga", 0.3333, 0.5, 0.1639], ["Ga", 0.5, 0.8333, 0.1639], ["Ga", 0.5, 0.3333, 0.1639], ["Ga", 0.6667, 0.6667, 0.1639], ["Ga", 0.8333, 1.0, 0.1639], ["Ga", 0.6667, 0.1667, 0.1639], ["Ga", 0.8333, 0.5, 0.1639], ["Ga", 0.0, 0.8333, 0.1639], ["Ga", 1.0, 0.3333, 0.1639], ["N", 0.0, 0.5, 0.1774], ["N", 0.1667, 0.8333, 0.1774], ["N", 0.0, 0.0, 0.1774], ["N", 0.1667, 0.3333, 0.1774], ["N", 0.3333, 0.6667, 0.1774], ["N", 0.3333, 0.1667, 0.1774], ["N", 0.5, 0.5, 0.1774], ["N", 0.6667, 0.8333, 0.1774], ["N", 0.5, 0.0, 0.1774], ["N", 0.6667, 0.3333, 0.1774], ["N", 0.8333, 0.6667, 0.1774], ["N", 0.8333, 0.1667, 0.1774], ["Ga", 0.0, 0.5, 0.2186], ["Ga", 0.1667, 0.8333, 0.2186], ["Ga", 0.0, 0.0, 0.2186], ["Ga", 0.1667, 0.3333, 0.2186], ["Ga", 0.3333, 0.6667, 0.2186], ["Ga", 0.3333, 0.1667, 0.2186], ["Ga", 0.5, 0.5, 0.2186], ["Ga", 0.6667, 0.8333, 0.2186], ["Ga", 0.5, 0.0, 0.2186], ["Ga", 0.6667, 0.3333, 0.2186], ["Ga", 0.8333, 0.6667, 0.2186], ["Ga", 0.8333, 0.1667, 0.2186], ["N", 0.1667, 0.6667, 0.232], ["N", 0.3333, 1.0, 0.232], ["N", 0.1667, 0.1667, 0.232], ["N", 0.3333, 0.5, 0.232], ["N", 0.5, 0.8333, 0.232], ["N", 0.5, 0.3333, 0.232], ["N", 0.6667, 0.6667, 0.232], ["N", 0.8333, 1.0, 0.232], ["N", 0.6667, 0.1667, 0.232], ["N", 0.8333, 0.5, 0.232], ["N", 0.0, 0.8333, 0.232], ["N", 1.0, 0.3333, 0.232], ["H", 0.3333, 1.0, 0.2535], ["H", 0.1667, 0.1667, 0.2535], ["H", 0.3333, 0.5, 0.2535], ["H", 0.5, 0.8333, 0.2535], ["H", 0.6667, 0.6667, 0.2535], ["H", 0.6667, 0.1667, 0.2535], ["H", 0.8333, 0.5, 0.2535], ["H", 0.0, 0.8333, 0.2535], ["H", 1.0, 0.3333, 0.2535], ["O", 0.4673, 0.5367, 0.8313], ["O", 0.283, 0.2644, 0.6636], ["Si", 0.8439, 0.8548, 0.6381], ["O", 0.8515, 0.5057, 0.8308], ["Si", 0.1809, 0.6268, 0.8557], ["Si", 0.113, 0.27, 0.927], ["O", 0.9659, 0.1204, 0.9294], ["O", 0.1053, 0.4299, 0.7772], ["O", 0.3281, 0.8775, 0.6747], ["O", 0.5463, 0.7128, 0.6723], ["Si", 0.5275, 0.6848, 0.6389], ["Si", 0.7246, 0.3118, 0.9309], ["O", 0.9505, 0.78, 0.7066], ["Si", 0.5258, 0.6341, 0.9428], ["Si", 0.9687, 0.025, 0.7511], ["O", 0.9073, 0.645, 0.929], ["Si", 0.9778, 0.6249, 0.8127], ["O", 0.0915, 0.9728, 0.9228], ["O", 0.1015, 0.6582, 0.697], ["Si", 0.0509, 0.6676, 0.9445], ["O", 0.8873, 0.3456, 0.7437], ["Si", 0.2629, 0.7774, 0.7017], ["Si", 0.0072, 0.3013, 0.6408], ["O", 0.9787, 0.7789, 0.8086], ["Si", 0.9717, 0.3844, 0.8878], ["Si", 0.1727, 0.3313, 0.7771], ["O", 0.808, 0.9616, 0.762], ["O", 0.8492, 0.8804, 0.6713], ["O", 0.1804, 0.6948, 0.9226], ["Si", 0.8001, 0.3586, 0.7168], ["Si", 0.2827, 0.1233, 0.6722], ["O", 0.6508, 0.6303, 0.9267], ["O", 0.2159, 0.8763, 0.7822], ["O", 0.4051, 0.6384, 0.9229], ["O", 0.6612, 0.7669, 0.8582], ["O", 0.7332, 0.3282, 0.9644], ["O", 0.4396, 0.9814, 0.8248], ["Si", 0.3307, 0.727, 0.9338], ["Be", 0.4101, 0.9111, 0.8562], ["O", 0.4585, 0.8957, 0.9275], ["O", 0.3975, 0.6935, 0.6265], ["O", 0.962, 0.026, 0.7172], ["Si", 0.7624, 0.9215, 0.7942], ["O", 0.9768, 0.4397, 0.6354], ["Si", 0.9443, 0.9638, 0.9306], ["O", 0.8881, 0.3087, 0.8584], ["O", 0.4738, 0.3374, 0.7355], ["O", 0.27, 0.8624, 0.7293], ["O", 0.3236, 0.4177, 0.7629], ["O", 0.197, 0.818, 0.6265], ["O", 0.9664, 0.5659, 0.7806], ["O", 0.3063, 0.1279, 0.9605], ["O", 0.9726, 0.993, 0.6251], ["O", 0.6388, 0.2436, 0.7211], ["O", 0.9043, 0.9806, 0.8126], ["Si", 0.8381, 0.4258, 0.6544], ["Si", 0.7934, 0.7837, 0.8772], ["Si", 0.4207, 0.6245, 0.694], ["O", 0.2906, 0.2956, 0.8554], ["O", 0.0874, 0.3469, 0.8999], ["O", 0.4717, 0.5564, 0.7178], ["Si", 0.8082, 0.3375, 0.8322], ["O", 0.6468, 0.2427, 0.8334], ["Be", 0.0766, 0.8579, 0.7795], ["O", 0.7723, 0.6302, 0.8826], ["O", 0.014, 0.5291, 0.9618], ["O", 0.8298, 0.338, 0.6834], ["O", 0.8288, 0.8762, 0.9057], ["O", 0.1518, 0.3518, 0.6246], ["O", 0.3892, 0.1436, 0.6976], ["Si", 0.5011, 0.9064, 0.8048], ["O", 0.2217, 0.3114, 0.8102], ["O", 0.6167, 0.1525, 0.9232], ["Si", 0.7528, 0.5765, 0.9149], ["O", 0.6711, 0.992, 0.8032], ["O", 0.4613, 0.5046, 0.9635], ["O", 0.6685, 0.4095, 0.9171], ["O", 0.3294, 0.0783, 0.6433], ["Be", 0.5004, 0.1489, 0.8256], ["O", 0.8822, 0.58, 0.666], ["Si", 0.9454, 0.6389, 0.6971], ["O", 0.2222, 0.5067, 0.8463], ["Si", 0.2102, 0.3382, 0.6806], ["O", 0.1268, 0.0038, 0.6803], ["O", 0.4048, 0.2045, 0.816], ["O", 0.3617, 0.7133, 0.7089], ["Si", 0.9866, 0.9129, 0.8275], ["O", 0.6427, 0.0284, 0.9731], ["O", 0.6817, 0.8265, 0.6268], ["Si", 0.2495, 0.1031, 0.9289], ["O", 0.6021, 0.7906, 0.9587], ["O", 0.0671, 0.1823, 0.764], ["O", 0.4649, 0.7647, 0.8224], ["O", 0.8654, 0.175, 0.6283], ["O", 0.2951, 0.5041, 0.6754], ["O", 0.2351, 0.3147, 0.7136], ["Si", 0.5691, 0.7049, 0.8296], ["O", 0.8678, 0.3544, 0.9139], ["Si", 0.2705, 0.1955, 0.8282], ["Si", 0.3359, 0.9271, 0.7596], ["O", 0.422, 0.0935, 0.7527], ["O", 0.3346, 0.7316, 0.9673], ["O", 0.1232, 0.6608, 0.8269], ["O", 0.6744, 0.7543, 0.8024], ["O", 0.7091, 0.36, 0.6329], ["O", 0.8394, 0.5204, 0.7189], ["O", 0.0552, 0.5471, 0.8779], ["O", 0.9016, 0.9097, 0.9628], ["O", 0.5062, 0.0183, 0.8765], ["Si", 0.3364, 0.9303, 0.6427], ["O", 0.3068, 0.7671, 0.8669], ["O", 0.9333, 0.8599, 0.8581], ["O", 0.4836, 0.9784, 0.6277], ["O", 0.0468, 0.2794, 0.6728], ["O", 0.1443, 0.3448, 0.9573], ["O", 0.2386, 0.2386, 0.9183], ["Si", 0.3774, 0.4057, 0.7322], ["O", 0.4456, 0.8829, 0.7727], ["O", 0.5258, 0.546, 0.6281], ["O", 0.8418, 0.7177, 0.6266], ["O", 0.0275, 0.9289, 0.7611], ["O", 0.1451, 0.0382, 0.8287], ["O", 0.8651, 0.3137, 0.8014], ["Be", 0.5788, 0.9167, 0.9508], ["Si", 0.3056, 0.4309, 0.8387], ["Si", 0.9492, 0.4106, 0.7748], ["O", 0.3499, 0.0656, 0.9104], ["Si", 0.4785, 0.0363, 0.908], ["O", 0.1089, 0.8045, 0.9638], ["Si", 0.973, 0.9254, 0.6941], ["Si", 0.4783, 0.1995, 0.7265]]}, "structure_after_r2scan": {"lattice_angstrom": [[9.567, 5.524, 0.0], [-9.567, 5.524, 0.0], [0.0, 0.0, 47.534]], "sites_fractional": [["Ga", 0.0051, 0.4965, 0.5913], ["Ga", 0.1706, 0.8323, 0.5897], ["Ga", 0.0054, 0.0014, 0.5879], ["Ga", 0.1737, 0.3383, 0.5878], ["Ga", 0.3447, 0.6698, 0.5912], ["Ga", 0.3391, 0.1655, 0.5884], ["Ga", 0.5073, 0.5048, 0.5907], ["Ga", 0.6731, 0.8362, 0.5869], ["Ga", 0.5066, 0.0011, 0.5901], ["Ga", 0.6792, 0.3381, 0.5952], ["Ga", 0.8395, 0.6737, 0.5904], ["Ga", 0.84, 0.1661, 0.5911], ["N", 0.1722, 0.6627, 0.5783], ["N", 0.3386, 0.0018, 0.5761], ["N", 0.1751, 0.1694, 0.5768], ["N", 0.3414, 0.5029, 0.576], ["N", 0.5067, 0.8372, 0.5756], ["N", 0.5088, 0.3345, 0.5799], ["N", 0.6723, 0.6681, 0.5752], ["N", 0.8379, 0.003, 0.5752], ["N", 0.6739, 0.1717, 0.5786], ["N", 0.8411, 0.5044, 0.5789], ["N", 0.0082, 0.8352, 0.5755], ["N", 0.0024, 0.3341, 0.5758], ["Ga", 0.1672, 0.6651, 0.5364], ["Ga", 0.3339, 0.9998, 0.5353], ["Ga", 0.1676, 0.167, 0.5352], ["Ga", 0.335, 0.5014, 0.5356], ["Ga", 0.5004, 0.8338, 0.5352], ["Ga", 0.5024, 0.3344, 0.5366], ["Ga", 0.6675, 0.6667, 0.5351], ["Ga", 0.8334, 0.0009, 0.5349], ["Ga", 0.668, 0.1679, 0.5369], ["Ga", 0.8345, 0.5006, 0.5368], ["Ga", 0.0007, 0.8329, 0.5353], ["Ga", 0.9994, 0.3335, 0.5354], ["N", 0.0, 0.5, 0.5222], ["N", 0.1667, 0.8333, 0.5222], ["N", 0.0, 0.0, 0.5222], ["N", 0.1667, 0.3333, 0.5222], ["N", 0.3333, 0.6667, 0.5222], ["N", 0.3333, 0.1667, 0.5222], ["N", 0.5, 0.5, 0.5222], ["N", 0.6667, 0.8333, 0.5222], ["N", 0.5, 0.0, 0.5222], ["N", 0.6667, 0.3333, 0.5222], ["N", 0.8333, 0.6667, 0.5222], ["N", 0.8333, 0.1667, 0.5222], ["Ga", 0.0, 0.5, 0.481], ["Ga", 0.1667, 0.8333, 0.481], ["Ga", 0.0, 0.0, 0.481], ["Ga", 0.1667, 0.3333, 0.481], ["Ga", 0.3333, 0.6667, 0.481], ["Ga", 0.3333, 0.1667, 0.481], ["Ga", 0.5, 0.5, 0.481], ["Ga", 0.6667, 0.8333, 0.481], ["Ga", 0.5, 0.0, 0.481], ["Ga", 0.6667, 0.3333, 0.481], ["Ga", 0.8333, 0.6667, 0.481], ["Ga", 0.8333, 0.1667, 0.481], ["N", 0.1667, 0.6667, 0.4675], ["N", 0.3333, 1.0, 0.4675], ["N", 0.1667, 0.1667, 0.4675], ["N", 0.3333, 0.5, 0.4675], ["N", 0.5, 0.8333, 0.4675], ["N", 0.5, 0.3333, 0.4675], ["N", 0.6667, 0.6667, 0.4675], ["N", 0.8333, 1.0, 0.4675], ["N", 0.6667, 0.1667, 0.4675], ["N", 0.8333, 0.5, 0.4675], ["N", 0.0, 0.8333, 0.4675], ["N", 1.0, 0.3333, 0.4675], ["Ga", 0.1667, 0.6667, 0.4263], ["Ga", 0.3333, 1.0, 0.4263], ["Ga", 0.1667, 0.1667, 0.4263], ["Ga", 0.3333, 0.5, 0.4263], ["Ga", 0.5, 0.8333, 0.4263], ["Ga", 0.5, 0.3333, 0.4263], ["Ga", 0.6667, 0.6667, 0.4263], ["Ga", 0.8333, 1.0, 0.4263], ["Ga", 0.6667, 0.1667, 0.4263], ["Ga", 0.8333, 0.5, 0.4263], ["Ga", 0.0, 0.8333, 0.4263], ["Ga", 1.0, 0.3333, 0.4263], ["N", 0.0, 0.5, 0.4129], ["N", 0.1667, 0.8333, 0.4129], ["N", 0.0, 0.0, 0.4129], ["N", 0.1667, 0.3333, 0.4129], ["N", 0.3333, 0.6667, 0.4129], ["N", 0.3333, 0.1667, 0.4129], ["N", 0.5, 0.5, 0.4129], ["N", 0.6667, 0.8333, 0.4129], ["N", 0.5, 0.0, 0.4129], ["N", 0.6667, 0.3333, 0.4129], ["N", 0.8333, 0.6667, 0.4129], ["N", 0.8333, 0.1667, 0.4129], ["Ga", 0.0, 0.5, 0.3717], ["Ga", 0.1667, 0.8333, 0.3717], ["Ga", 0.0, 0.0, 0.3717], ["Ga", 0.1667, 0.3333, 0.3717], ["Ga", 0.3333, 0.6667, 0.3717], ["Ga", 0.3333, 0.1667, 0.3717], ["Ga", 0.5, 0.5, 0.3717], ["Ga", 0.6667, 0.8333, 0.3717], ["Ga", 0.5, 0.0, 0.3717], ["Ga", 0.6667, 0.3333, 0.3717], ["Ga", 0.8333, 0.6667, 0.3717], ["Ga", 0.8333, 0.1667, 0.3717], ["N", 0.1667, 0.6667, 0.3582], ["N", 0.3333, 1.0, 0.3582], ["N", 0.1667, 0.1667, 0.3582], ["N", 0.3333, 0.5, 0.3582], ["N", 0.5, 0.8333, 0.3582], ["N", 0.5, 0.3333, 0.3582], ["N", 0.6667, 0.6667, 0.3582], ["N", 0.8333, 1.0, 0.3582], ["N", 0.6667, 0.1667, 0.3582], ["N", 0.8333, 0.5, 0.3582], ["N", 0.0, 0.8333, 0.3582], ["N", 1.0, 0.3333, 0.3582], ["H", 0.3333, 1.0, 0.3368], ["H", 0.1667, 0.1667, 0.3368], ["H", 0.3333, 0.5, 0.3368], ["H", 0.5, 0.8333, 0.3368], ["H", 0.6667, 0.6667, 0.3368], ["H", 0.6667, 0.1667, 0.3368], ["H", 0.8333, 0.5, 0.3368], ["H", 0.0, 0.8333, 0.3368], ["H", 1.0, 0.3333, 0.3368], ["Ga", 0.9964, 0.5004, 0.9983], ["Ga", 0.1643, 0.8292, 0.9999], ["Ga", 0.9879, 0.9923, 0.9974], ["Ga", 0.1563, 0.3309, 0.9965], ["Ga", 0.3272, 0.666, 0.0024], ["Ga", 0.3255, 0.1603, 0.9987], ["Ga", 0.4887, 0.4967, 0.0007], ["Ga", 0.6604, 0.8345, 0.9993], ["Ga", 0.5089, 0.0023, 0.0027], ["Ga", 0.6689, 0.3342, 0.9996], ["Ga", 0.833, 0.6712, 0.0061], ["Ga", 0.807, 0.1569, 0.9994], ["N", 0.1597, 0.6634, 0.0149], ["N", 0.3341, 0.997, 0.0124], ["N", 0.1573, 0.1629, 0.0112], ["N", 0.3208, 0.4941, 0.0139], ["N", 0.4972, 0.8299, 0.0155], ["N", 0.4965, 0.3312, 0.0113], ["N", 0.6619, 0.6665, 0.0128], ["N", 0.827, 0.9993, 0.0128], ["N", 0.6607, 0.1742, 0.0172], ["N", 0.8312, 0.5034, 0.0136], ["N", 0.9996, 0.837, 0.0143], ["N", 0.9861, 0.3266, 0.0108], ["Ga", 0.1655, 0.6662, 0.0549], ["Ga", 0.3338, 0.9995, 0.054], ["Ga", 0.1646, 0.1665, 0.0531], ["Ga", 0.3302, 0.4986, 0.0545], ["Ga", 0.4998, 0.8329, 0.0554], ["Ga", 0.4998, 0.3322, 0.0536], ["Ga", 0.6648, 0.6671, 0.0549], ["Ga", 0.833, 0.0004, 0.0539], ["Ga", 0.6667, 0.1677, 0.0564], ["Ga", 0.8336, 0.499, 0.0549], ["Ga", 0.0017, 0.8357, 0.0551], ["Ga", 0.9982, 0.3322, 0.0529], ["N", 0.0, 0.5, 0.0681], ["N", 0.1667, 0.8333, 0.0681], ["N", 0.0, 0.0, 0.0681], ["N", 0.1667, 0.3333, 0.0681], ["N", 0.3333, 0.6667, 0.0681], ["N", 0.3333, 0.1667, 0.0681], ["N", 0.5, 0.5, 0.0681], ["N", 0.6667, 0.8333, 0.0681], ["N", 0.5, 0.0, 0.0681], ["N", 0.6667, 0.3333, 0.0681], ["N", 0.8333, 0.6667, 0.0681], ["N", 0.8333, 0.1667, 0.0681], ["Ga", 0.0, 0.5, 0.1093], ["Ga", 0.1667, 0.8333, 0.1093], ["Ga", 0.0, 0.0, 0.1093], ["Ga", 0.1667, 0.3333, 0.1093], ["Ga", 0.3333, 0.6667, 0.1093], ["Ga", 0.3333, 0.1667, 0.1093], ["Ga", 0.5, 0.5, 0.1093], ["Ga", 0.6667, 0.8333, 0.1093], ["Ga", 0.5, 0.0, 0.1093], ["Ga", 0.6667, 0.3333, 0.1093], ["Ga", 0.8333, 0.6667, 0.1093], ["Ga", 0.8333, 0.1667, 0.1093], ["N", 0.1667, 0.6667, 0.1227], ["N", 0.3333, 1.0, 0.1227], ["N", 0.1667, 0.1667, 0.1227], ["N", 0.3333, 0.5, 0.1227], ["N", 0.5, 0.8333, 0.1227], ["N", 0.5, 0.3333, 0.1227], ["N", 0.6667, 0.6667, 0.1227], ["N", 0.8333, 1.0, 0.1227], ["N", 0.6667, 0.1667, 0.1227], ["N", 0.8333, 0.5, 0.1227], ["N", 0.0, 0.8333, 0.1227], ["N", 1.0, 0.3333, 0.1227], ["Ga", 0.1667, 0.6667, 0.1639], ["Ga", 0.3333, 1.0, 0.1639], ["Ga", 0.1667, 0.1667, 0.1639], ["Ga", 0.3333, 0.5, 0.1639], ["Ga", 0.5, 0.8333, 0.1639], ["Ga", 0.5, 0.3333, 0.1639], ["Ga", 0.6667, 0.6667, 0.1639], ["Ga", 0.8333, 1.0, 0.1639], ["Ga", 0.6667, 0.1667, 0.1639], ["Ga", 0.8333, 0.5, 0.1639], ["Ga", 0.0, 0.8333, 0.1639], ["Ga", 1.0, 0.3333, 0.1639], ["N", 0.0, 0.5, 0.1774], ["N", 0.1667, 0.8333, 0.1774], ["N", 0.0, 0.0, 0.1774], ["N", 0.1667, 0.3333, 0.1774], ["N", 0.3333, 0.6667, 0.1774], ["N", 0.3333, 0.1667, 0.1774], ["N", 0.5, 0.5, 0.1774], ["N", 0.6667, 0.8333, 0.1774], ["N", 0.5, 0.0, 0.1774], ["N", 0.6667, 0.3333, 0.1774], ["N", 0.8333, 0.6667, 0.1774], ["N", 0.8333, 0.1667, 0.1774], ["Ga", 0.0, 0.5, 0.2186], ["Ga", 0.1667, 0.8333, 0.2186], ["Ga", 0.0, 0.0, 0.2186], ["Ga", 0.1667, 0.3333, 0.2186], ["Ga", 0.3333, 0.6667, 0.2186], ["Ga", 0.3333, 0.1667, 0.2186], ["Ga", 0.5, 0.5, 0.2186], ["Ga", 0.6667, 0.8333, 0.2186], ["Ga", 0.5, 0.0, 0.2186], ["Ga", 0.6667, 0.3333, 0.2186], ["Ga", 0.8333, 0.6667, 0.2186], ["Ga", 0.8333, 0.1667, 0.2186], ["N", 0.1667, 0.6667, 0.232], ["N", 0.3333, 1.0, 0.232], ["N", 0.1667, 0.1667, 0.232], ["N", 0.3333, 0.5, 0.232], ["N", 0.5, 0.8333, 0.232], ["N", 0.5, 0.3333, 0.232], ["N", 0.6667, 0.6667, 0.232], ["N", 0.8333, 1.0, 0.232], ["N", 0.6667, 0.1667, 0.232], ["N", 0.8333, 0.5, 0.232], ["N", 0.0, 0.8333, 0.232], ["N", 1.0, 0.3333, 0.232], ["H", 0.3333, 1.0, 0.2535], ["H", 0.1667, 0.1667, 0.2535], ["H", 0.3333, 0.5, 0.2535], ["H", 0.5, 0.8333, 0.2535], ["H", 0.6667, 0.6667, 0.2535], ["H", 0.6667, 0.1667, 0.2535], ["H", 0.8333, 0.5, 0.2535], ["H", 0.0, 0.8333, 0.2535], ["H", 1.0, 0.3333, 0.2535], ["O", 0.4806, 0.5354, 0.8311], ["O", 0.3024, 0.2927, 0.6658], ["Si", 0.851, 0.856, 0.6385], ["O", 0.8741, 0.5096, 0.8315], ["Si", 0.2032, 0.626, 0.856], ["Si", 0.1187, 0.2735, 0.9277], ["O", 0.97, 0.125, 0.9283], ["O", 0.1135, 0.4091, 0.7783], ["O", 0.3298, 0.9061, 0.6748], ["O", 0.5575, 0.703, 0.6728], ["Si", 0.5347, 0.6823, 0.6393], ["Si", 0.7386, 0.3188, 0.9318], ["O", 0.9795, 0.7935, 0.7045], ["Si", 0.5406, 0.6463, 0.9441], ["Si", 0.983, 0.0148, 0.7517], ["O", 0.9266, 0.6588, 0.9258], ["Si", 0.0022, 0.6257, 0.8133], ["O", 0.0954, 0.9777, 0.9218], ["O", 0.1274, 0.6706, 0.6975], ["Si", 0.0647, 0.6784, 0.9432], ["O", 0.903, 0.3488, 0.7439], ["Si", 0.283, 0.804, 0.7016], ["Si", 0.0162, 0.3039, 0.6413], ["O", 0.0035, 0.7794, 0.8098], ["Si", 0.9864, 0.392, 0.888], ["Si", 0.1881, 0.3173, 0.7789], ["O", 0.826, 0.9662, 0.7631], ["O", 0.8618, 0.8857, 0.6717], ["O", 0.1951, 0.7035, 0.9219], ["Si", 0.8183, 0.3689, 0.7173], ["Si", 0.3, 0.148, 0.6714], ["O", 0.6792, 0.6447, 0.9343], ["O", 0.2417, 0.9056, 0.7834], ["O", 0.4297, 0.6548, 0.9218], ["O", 0.6636, 0.7741, 0.8569], ["O", 0.7483, 0.3259, 0.9657], ["O", 0.463, 0.98, 0.8264], ["Si", 0.3443, 0.7329, 0.9332], ["Be", 0.4292, 0.9095, 0.8571], ["O", 0.4679, 0.9049, 0.9288], ["O", 0.406, 0.6952, 0.6275], ["O", 0.9781, 0.0281, 0.7181], ["Si", 0.7812, 0.9192, 0.795], ["O", 0.9858, 0.4417, 0.6355], ["Si", 0.9478, 0.9682, 0.9297], ["O", 0.9068, 0.3125, 0.8588], ["O", 0.4979, 0.3676, 0.7316], ["O", 0.2856, 0.8809, 0.7302], ["O", 0.3414, 0.4102, 0.766], ["O", 0.1986, 0.8349, 0.627], ["O", 0.9942, 0.5663, 0.7814], ["O", 0.3008, 0.1258, 0.9617], ["O", 0.9783, 0.9938, 0.6252], ["O", 0.6557, 0.2612, 0.7223], ["O", 0.9239, 0.976, 0.8132], ["Si", 0.8497, 0.4309, 0.6547], ["Si", 0.7895, 0.7827, 0.8768], ["Si", 0.4323, 0.6434, 0.6954], ["O", 0.3108, 0.2969, 0.8578], ["O", 0.1013, 0.3568, 0.9011], ["O", 0.4694, 0.5809, 0.7225], ["Si", 0.8247, 0.34, 0.8328], ["O", 0.6637, 0.2476, 0.8359], ["Be", 0.0933, 0.8584, 0.78], ["O", 0.7489, 0.6248, 0.8846], ["O", 0.0177, 0.5392, 0.9612], ["O", 0.841, 0.3438, 0.6837], ["O", 0.8305, 0.8803, 0.9049], ["O", 0.1596, 0.3518, 0.625], ["O", 0.4096, 0.1649, 0.6959], ["Si", 0.5193, 0.9108, 0.8038], ["O", 0.2357, 0.3012, 0.8124], ["O", 0.6276, 0.1612, 0.9232], ["Si", 0.7635, 0.5855, 0.9168], ["O", 0.6895, 0.9879, 0.805], ["O", 0.46, 0.5147, 0.964], ["O", 0.6809, 0.4194, 0.9208], ["O", 0.3395, 0.1023, 0.6414], ["Be", 0.5175, 0.1457, 0.8289], ["O", 0.9024, 0.5871, 0.6662], ["Si", 0.9707, 0.6492, 0.6968], ["O", 0.2349, 0.4989, 0.8473], ["Si", 0.2192, 0.3553, 0.683], ["O", 0.1434, 0.0287, 0.6793], ["O", 0.416, 0.1936, 0.8196], ["O", 0.3999, 0.7603, 0.706], ["Si", 0.0009, 0.9059, 0.8294], ["O", 0.6459, 0.0371, 0.9735], ["O", 0.688, 0.8263, 0.6276], ["Si", 0.252, 0.1057, 0.9297], ["O", 0.6113, 0.8023, 0.9598], ["O", 0.0947, 0.1651, 0.7662], ["O", 0.4714, 0.756, 0.8169], ["O", 0.8739, 0.1771, 0.629], ["O", 0.2954, 0.5223, 0.6793], ["O", 0.2434, 0.3306, 0.716], ["Si", 0.5778, 0.7034, 0.8276], ["O", 0.8788, 0.3636, 0.9135], ["Si", 0.2839, 0.1888, 0.8317], ["Si", 0.3568, 0.9555, 0.7596], ["O", 0.4303, 0.1207, 0.7516], ["O", 0.3372, 0.7222, 0.9665], ["O", 0.1488, 0.6642, 0.8273], ["O", 0.6924, 0.7511, 0.8022], ["O", 0.7197, 0.3665, 0.6333], ["O", 0.8681, 0.5338, 0.7195], ["O", 0.0742, 0.554, 0.8778], ["O", 0.9098, 0.918, 0.9622], ["O", 0.5081, 0.0236, 0.8775], ["Si", 0.3398, 0.9492, 0.6422], ["O", 0.3368, 0.7612, 0.867], ["O", 0.9307, 0.8393, 0.8584], ["O", 0.4854, 0.9871, 0.6278], ["O", 0.0565, 0.2885, 0.6737], ["O", 0.143, 0.343, 0.9584], ["O", 0.2454, 0.2438, 0.9196], ["Si", 0.3893, 0.4223, 0.7337], ["O", 0.4733, 0.9182, 0.7719], ["O", 0.5299, 0.5432, 0.628], ["O", 0.8469, 0.7174, 0.6273], ["O", 0.0213, 0.9007, 0.7602], ["O", 0.1561, 0.0335, 0.8348], ["O", 0.874, 0.3122, 0.8017], ["Be", 0.5893, 0.9273, 0.9513], ["Si", 0.3217, 0.4265, 0.8397], ["Si", 0.9651, 0.4066, 0.7753], ["O", 0.3584, 0.0732, 0.9123], ["Si", 0.4863, 0.0442, 0.9092], ["O", 0.1225, 0.8141, 0.9629], ["Si", 0.9915, 0.9362, 0.6932], ["Si", 0.4958, 0.2238, 0.725]]}, "definitions": "The barrier for holes is the channel's valence edge less the insulator's, and that for electrons is the insulator's conduction edge less the channel's. By our own rule, the glass's valence edge passes over one filled level for every 20 anions, which in oxides usually puts it 0.2 to 0.7 eV under the highest, and with nitrogen can put it further. Its conduction edge passes over up to as many empty levels that are spread over fewer than ten atoms.", "notes_on_the_results": {"known_limit": "Against 12 measured cases on GaN and SiC, ten of this method's conduction edges were within about 0.8 eV, as often high as low. MgO's was about 3 eV too low, and that of an oxide of Al and Ti 1.5 eV too high. So a change in the barrier for electrons between insulators was no better than predicting none. "}, "run_times": ["r²SCAN and HSE06 on the channel's crystal (4 atoms): 11 s on 16 vCPUs (Intel Xeon).", "melt, quench and vibrations of the glass with PET-MAD, 6 runs (116 atoms): 2,391 to 2,605 s each on 4 vCPUs (AMD EPYC).", "r²SCAN relaxation of the glass in the DFT code, 6 runs (116 atoms): 122 to 390 s each on 16 vCPUs (AMD EPYC, Intel Xeon).", "levels of the glass in the DFT code, once with HSE06 and twice with dielectric-dependent PBE0, 6 runs (116 atoms): 245 to 318 s each on 16 vCPUs (AMD EPYC, Intel Xeon).", "melt and quench of the insulator on the channel with PET-MAD, 10 runs (299 atoms): 760 to 2,266 s each on 16 vCPUs (AMD EPYC, Intel Xeon).", "r²SCAN relaxation of the stack in the DFT code, 10 runs (389 atoms): 322 to 597 s each on 16 vCPUs (AMD EPYC, Intel Xeon)."]}